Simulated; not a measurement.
{"formula": "SrFe12O19", "space_group": "P6_3/mmc", "property": "relaxed structure and ground state", "method": {"name": "LDA", "program": "dft", "in_general": "The crystal is relaxed with density functional theory in a plane-wave PAW code, using LDA, the local density approximation, with spin. DFT starts from a learned potential's guess (PET-MAD or PET-OMat) where that lies near the starting structure, and from the starting structure too where the guess goes far. A few collinear magnetic orders are tried wherever a moment survives, and the relaxation keeps the starting symmetry unless such an order lowers it. All this is at 0 K, for perfectly ordered crystals, without zero-point energy, spin–orbit coupling, a Hubbard U or long-range dispersion forces.", "caveats": ["The ground state's runs didn't search the filling of the open d or f shell, so a state of lower energy, perhaps with a gap, may have been missed.", "Its PAW files were made for PBE, and in tests two programs' LDA formation energies typically differed by 0.01 eV per atom, and by 0.02 in oxides."]}, "caution": "Some of these results are doubtful; see the notes after them.", "structure": {"cell": {"a": 5.469, "c": 21.847}, "sites": [["Sr", "2c", "1/3", "2/3", 0.25], ["Fe", "2a", 0, 0, 0], ["Fe", "2b", 0, 0, 0.25], ["Fe", "4f", "1/3", "2/3", 0.5225], ["Fe", "4f", "1/3", "2/3", 0.6927], ["Fe", "12k", 0.1611, 0.3222, 0.1116], ["O", "4e", 0, 0, 0.1615], ["O", "4f", "1/3", "2/3", 0.063], ["O", "6h", 0.8156, 0.6312, 0.25], ["O", "12k", 0.151, 0.302, 0.5555], ["O", "12k", 0.4966, 0.9932, 0.153]], "relaxed_in": "LDA", "starting_structure": "a measured one from the Crystallography Open Database", "before_relaxation": {"space_group": "P6_3/mmc", "cell": {"a": 5.886, "c": 23.054}, "sites": [["Sr", "2c", "1/3", "2/3", 0.25], ["Fe", "2a", 0, 0, 0], ["Fe", "2b", 0, 0, 0.25], ["Fe", "4f", "1/3", "2/3", 0.5258], ["Fe", "4f", "1/3", "2/3", 0.6902], ["Fe", "12k", 0.1674, 0.3348, 0.1091], ["O", "4e", 0, 0, 0.1527], ["O", "4f", "1/3", "2/3", 0.0602], ["O", "6h", 0.8185, 0.637, 0.25], ["O", "12k", 0.1596, 0.3192, 0.5553], ["O", "12k", 0.4871, 0.9742, 0.1533]]}}, "values": {"volume_Å3_per_atom": 8.84, "density_g_per_cm3": 6.23, "formation_energy_eV_per_atom": -1.653, "band_gap_eV": 0.0, "magnetic_order": "ferrimagnetic", "net_spin_moment_μB_per_formula_unit": 0.61, "largest_atomic_spin_moment_μB": 2.87}, "measured": ["Measured at 293 K: a = 5.886 Å and c = 23.054 Å (Lepoittevin, Journal of Solid State Chemistry, 2016; COD 1561394). The relaxed volume is 18.2% smaller. In the measured cell, the relaxed fractional coordinates put every atom within 0.21 Å of its measured place. One Fe atom's 4 nearest O in the measured crystal lie at a mean of 1.92 Å, and in the relaxed one the same atoms lie at a mean of 1.87 Å. Either the calculation or the measurement may be at fault, since published coordinates are often much less sure than the cell."], "notes_on_the_results": {"notes": ["Relaxed SrFe₁₂O₁₉: space group P6_3/mmc, 64 atoms in the primitive cell, 8.84 Å³ per atom, 6.23 g/cm³", "Neighbours: Sr has 12 O (6 at 2.62 and 6 at 2.74 Å) [SrO₁₂ anticuboctahedron]. Fe1 and Fe4 have 6 O at 1.83 to 1.89 Å [FeO₆ octahedron, angles 81 to 99°]. Fe2 has 5 O (3 at 1.75 and 2 at 1.93 Å) [FeO₅ trigonal bipyramid]. Fe3 has 4 O at 1.87 Å [FeO₄ tetrahedron, angles 106 to 113°]. Fe5 has 6 O at 1.83 to 1.95 Å [FeO₆ octahedron, angles 80 to 95°]. O1 and O4 have 4 Fe at 1.87 to 1.93 Å. O2 has 4 Fe (1 at 1.87 and 3 at 1.95 Å). O3 has 3 Fe (1 at 1.75 and 2 at 1.89 Å) and 2 Sr at 2.74 Å. O5 has 3 Fe at 1.83 Å and 1 Sr at 2.62 Å. The shortest Fe–Fe distance is 2.51 Å and Sr–Fe 3.16 Å.", "Formation energy: −1.653 eV per atom, from fcc Sr (space group Fm-3m), hcp Fe (space group P6_3/mmc; LDA puts this form 160 meV per atom lower than bcc Fe) and O₂ molecules.", "Magnetism: undecided, since the lowest states are too close to rank with confidence. One has a net moment of 8.7 μB per formula unit, and the results here are for another, which is ferrimagnetic, with a net moment of 0.61 μB per formula unit (μ₀M = 0.025 T). Spins are parallel out to 2.83 Å, and opposed in half of the Fe1–Fe5 pairs at 2.88 Å and in half of the Fe1–Fe3 pairs at 3.20 Å. That leaves out the Fe atoms with smaller moments. The moments within atomic spheres, whose radii are about 0.4 of each atom's shortest bond and so grow with it, are Fe1 −0.36, Fe2 −0.47, Fe3 ±2.87, Fe4 0.66, Fe5 ±0.96, O1 ±0.03, O2 ±0.08, O4 ±0.05, O5 ±0.06 μB.", "This is the lowest state found from 101 collinear starts. On the structure relaxed from parallel spins, rougher runs with fewer k-points give the states these energies in meV per magnetic atom, by the share of pairs that are opposed: none of Fe1–Fe5 at 2.86 Å, half of Fe1–Fe3 at 3.24 Å, all of Fe2–Fe4 at 3.44 Å and none of Fe5–Fe5 at 6.16 Å, −35; none of Fe1–Fe5 at 2.86 Å, none of Fe1–Fe3 at 3.24 Å, all of Fe2–Fe4 at 3.44 Å and none of Fe5–Fe5 at 6.16 Å (1.0 to 3.0 μB on Fe), −35; 1/4 of Fe1–Fe5 at 2.86 Å, half of Fe1–Fe3 at 3.24 Å, all of Fe2–Fe4 at 3.44 Å and half of Fe5–Fe5 at 6.16 Å, −35; this order (half of Fe1–Fe5 at 2.86 Å, half of Fe1–Fe3 at 3.24 Å, all of Fe2–Fe4 at 3.44 Å and all of Fe5–Fe5 at 6.16 Å), −33; parallel (1.0 to 3.0 μB on Fe), 0. With each relaxed and with the full k-points, this state lies 12.2 meV per magnetic atom below the state whose large Fe spins are parallel. The order that is lowest in the list has no final run to set against this one, so the pattern of the opposed spins is in doubt. The list leaves out further states, from −33 up. The atoms that count as magnetic here are 11/12 of the Fe.", "Band gap (LDA): none, so it is a metal. The density of states at the Fermi level, averaged over about 0.1 eV, is 0.67 per eV per atom. Its spin polarisation is 9%, in favour of the minority spin."], "on_the_method": {"caveats": ["The order that is lowest in the list has no final run to set against this one, so the pattern of the opposed spins is in doubt."]}}, "run_times": {"this_calculation": ["The learned potential PET-OMat, first guess at the structure, which DFT may not use (64 atoms): 16 s on 4 vCPUs (Intel Xeon).", "LDA single point, 2 runs (64 atoms): 34 s (54 k-points, light settings) and 58 s (16 k-points, spin-polarised) on 4 vCPUs (AMD EPYC).", "LDA single point, 75 runs (spin-polarised): from 17 s (64 atoms, 50 k-points, light settings) to 7.2 min (128 atoms, 162 k-points) on 16 vCPUs, summing to 1.9 h.", "LDA single point (64 atoms, 324 k-points, spin-polarised): 13 min on 32 vCPUs (Intel Xeon).", "LDA relaxation, 8 runs (spin-polarised): from 44 s (64 atoms, 98 k-points, 2 steps) to 8.7 min (128 atoms, 49 k-points, 8 steps) on 16 vCPUs, summing to 30 min.", "LDA single point, with its SCF unconverged, 3 runs (64 atoms, 54 k-points, spin-polarised, light settings): 4.4 to 12 min each on 16 vCPUs (Intel Xeon), summing to 21 min.", "LDA single point, 13 runs (64 atoms, 54 k-points, spin-polarised, light settings): 1.9 to 14 min each on 32 vCPUs, summing to 93 min.", "LDA single point, 26 runs (64 atoms, 54 k-points, spin-polarised, light settings): 67 s to 22 min each on 16 vCPUs, summing to 2.3 h.", "LDA relaxation, with its SCF unconverged, 5 runs (64 atoms, 98 k-points, spin-polarised): from 4.3 min to 1.7 h (4 steps) on 16 vCPUs, summing to 3.3 h.", "LDA relaxation, with its SCF unconverged (64 atoms, 98 k-points, spin-polarised, 5 steps): 94 min on 32 vCPUs (AMD EPYC).", "LDA relaxation, 3 runs (64 atoms, 98 k-points, spin-polarised): from 2.1 h (11 steps) to 4.9 h (16 steps) on 32 vCPUs, summing to 9.8 h.", "LDA relaxation, 2 runs (64 atoms, spin-polarised): 49 min (324 k-points, 2 steps) and 3.2 h (98 k-points, 13 steps) on 16 vCPUs (AMD EPYC).", "LDA single point with band energies (64 atoms, 324 k-points, bands at 52 k-points, spin-polarised): 3.8 min on 16 vCPUs (AMD EPYC).", "Together these used 618 vCPU-hours."]}}